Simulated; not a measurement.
{"formula": "MoRh5Pt2", "space_group": "Pbam", "property": "orbital make-up of the electronic states", "method": {"name": "r²SCAN, with Löwdin's projections of the states", "program": "our DFT code", "known_error": "In our tests on 61 crystals, our DFT code and VASP agreed within 0.05 eV on a centre and 1 point on a share nine times in ten, but another choice of orbitals often changes a share by 10 to 60% of itself, and typically moves a centre by 0.1 eV, or by 0.3 for an early metal's d and 0.7 for a metal's p."}, "notes": ["Our DFT code projects the states on free atoms' orbitals, made orthogonal by Löwdin's method, and our own script averages over energy, so counts and shares are approximate.", "A shell's centre is the mean energy of the middle 80% of its filled states, over all its element's atoms, and its marks are the means around their 10% and 90% points. Its count includes its share of the bonds, so a formally empty shell has one too.", "Energies are from the Fermi level, and states are counted down to −12 eV, or −17 for Mo 4d. A shell may have gaps between its marks, so its centre is a mean and needn't be a level. Weight in a distant band can pull a mark far out, and the centre too.", "Densities of states are of both spins, and are converged to about 5%, except beside narrow peaks and in dips. Those at the Fermi level are averaged over about 0.1 eV, so beside a steep edge they take in its tail.", "The rest of the states lies in shells that aren't named, such as most elements' outer s, or in no orbital, as between the atoms. Most metals' empty p shells aren't projected on, so their neighbours' counts and shares take in part of that weight.", "These states are calculated without spin–orbit coupling, which would split Pt 5d."], "values": {"filled_shells": {"Mo 4d": {"electrons_per_atom": 5.0, "centre_eV": -3.49, "lower_mark_eV": -6.1, "upper_mark_eV": -0.8}, "Rh 4d": {"electrons_per_atom": 8.2, "centre_eV": -2.96, "lower_mark_eV": -5.7, "upper_mark_eV": -0.7}, "Pt 5d": {"electrons_per_atom": 8.8, "centre_eV": -4.21, "lower_mark_eV": -6.1, "upper_mark_eV": -1.4}}, "states_at_the_fermi_level_per_eV_per_atom": 1.03, "mean_states_per_eV_per_atom_in_ranges_from_the_fermi_level": {"−1.5 to 0 eV": 1.11, "−0.3 to 0 eV": 0.99, "0 to 0.3 eV": 1.12, "0 to 1.5 eV": 0.98}, "shares_at_the_fermi_level_percent": {"Rh 4d": 71, "Pt 5d": 17, "Mo 4d": 7, "the rest": 6}, "states_at_the_fermi_level_per_eV_per_atom_of_its_element": {"Mo 4d": 0.58, "Rh 4d": 1.17, "Pt 5d": 0.69}}, "structure": {"cell": {"a": 5.412, "b": 10.911, "c": 3.867}, "sites": [["Mo", "2a", 0, 0, 0], ["Rh", "2c", 0, 0.5, 0], ["Rh", "4g", 0.0037, 0.2425, 0], ["Rh", "4h", 0.242, 0.8778, 0.5], ["Pt", "4h", 0.2469, 0.6239, 0.5]], "relaxed_in": "r²SCAN", "starting_structure": "a calculated one from the Alexandria database"}, "ground_state": {"method": "r²SCAN", "program": "our DFT code", "energy_above_hull_meV_per_atom": 43, "magnetic_order": "none"}, "notes_on_the_results": {"notes": ["Within 1.5 eV of the Fermi level the density of states, per eV and atom and averaged over about 0.1 eV, is highest (1.32) at −1.05 eV. Within 1.5 eV of the Fermi level it is lowest (0.76) at +0.90 eV."]}, "run_times": {"this_property": ["Our DFT code, r²SCAN single point with density of states (16 atoms, 252 k-points, 1,224-point k-mesh for the density of states): 76 s on 16 vCPUs (Intel Xeon)."]}}